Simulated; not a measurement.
{"formula": "Hg4Se3S", "space_group": "Pmn2_1", "property": "band gap", "method": {"name": "HSE06, without phonons or spin–orbit coupling, but for the values that name the coupling", "program": "dft", "known_error": "In our tests HSE06 closed several narrow gaps, of up to 0.3 eV, and an optical one of 0.75 eV. A zero can also be false where the real crystal has a lower symmetry."}, "notes": ["The calculation keeps the crystal's symmetry, so it could miss a gap that needs orbitals or charges to order, or atoms to pair."], "caution": "The crystal's structure or ground state is in some doubt; see the notes after the results.", "structure": {"cell": {"a": 8.591, "b": 7.447, "c": 7.035}, "sites": [["Hg", "2a", 0, 0.1547, 0], ["Hg", "2a", 0, 0.8276, 0.4856], ["Hg", "4b", 0.244, 0.671, 0.0025], ["Se", "2a", 0, 0.1619, 0.6215], ["Se", "4b", 0.2486, 0.333, 0.1232], ["S", "2a", 0, 0.8319, 0.1219]], "relaxed_in": "r²SCAN+rVV10", "starting_structure": "a calculated one from the Alexandria database"}, "values": {"band_gap_eV": 0.0, "band_gap_with_spin_orbit_eV": 0.0}, "ground_state": {"method": "r²SCAN+rVV10", "program": "dft", "energy_above_hull_meV_per_atom": 34, "band_gap_eV": 0.0, "band_gap_with_spin_orbit_eV": 0.0, "magnetic_order": "none"}, "notes_on_the_results": {"notes": ["The bands touch, cross or nearly do, so any gap is under 0.05 eV.", "The band edges aren't followed once the gap has closed, so how far the bands overlap or have crossed is unknown.", "When HSE06 is made self-consistent with spin–orbit coupling, any gap is still under 0.05 eV.", "The remaining notes are on the crystal's structure and ground state.", "The ground state's bands, in r²SCAN+rVV10, touch or overlap only slightly, and that functional can close a real gap."]}, "run_times": {"this_property": ["HSE06 single point with band energies (16 atoms, 36 k-points, bands at 1 k-point): 3.8 min on 16 vCPUs (AMD EPYC).", "HSE06+SOC single point with band energies (16 atoms, 36 k-points, bands at 1 k-point): 98 min on 8 vCPUs (AMD EPYC).", "Together these used 14 vCPU-hours."]}}